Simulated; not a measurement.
{"formula": "InN", "space_group": "P6_3mc", "property": "the optical frequencies, with the atoms that move in each", "method": {"name": "lattice dynamics at Γ, starting from the crystal as relaxed in r²SCAN+D3", "program": "our DFT code", "run_in": "r²SCAN+D3", "as_run": ["Our DFT code calculated the vibrations at Γ by perturbation theory in r²SCAN+D3, for the relaxed crystal."], "in_general": "The harmonic frequencies at the zone centre of the primitive cell are calculated in the ground state's own method and magnetic order, for a metal or an insulator. They leave out the longitudinal shift, anharmonicity and the rest of the zone, so they can't show that a crystal is stable. Against 15 or more crystals' measurements, r²SCAN's and HSE06's highest frequency was typically 2 or 3% off, more if soft. Our DFT code gives the force constants, or VASP the forces on displaced atoms, from which our own scripts take them. The scripts impose the crystal's symmetry and the acoustic sum rule, and find the modes."}, "notes": ["Our DFT code calculated the vibrations at Γ by perturbation theory in r²SCAN+D3, for the relaxed crystal."], "structure": {"cell": {"a": 3.537, "c": 5.703}, "sites": [["In", "2b", "1/3", "2/3", 0], ["N", "2b", "1/3", "2/3", 0.3795]], "relaxed_in": "r²SCAN+D3", "starting_structure": "a measured one from the Crystallography Open Database"}, "values": {"lowest_optical_vibration_at_Γ_in_cm⁻¹": 86, "highest_vibration_at_Γ_without_the_longitudinal_shift_in_cm⁻¹": 580}, "notes_on_the_results": {"notes": ["Optical vibrations at Γ in cm⁻¹, each with the element that has the largest share of its kinetic energy: 86 (×2, 92% In), 227 (99% In), 448 (89% N), 476 (×2, 89% N), 492 (×2, 92% N), 580 (99% N). In a polar crystal these are the transverse frequencies.", "Each element's frequency in cm⁻¹, if one of its atoms moved in every primitive cell, all in step, with the other atoms held, as a root mean square over sites and directions: In 172 and N 477. That leaves out the forces between an atom and its own copies, the nearest 3.5 Å away, so an atom that moved alone could be far faster. The root mean square of all the frequencies at Γ, with the three acoustic ones as zero, is 358 cm⁻¹."]}, "run_times": {"this_calculation": ["Our DFT code, r²SCAN+D3 DFPT Γ-point phonons with their ground state (4 atoms, 4,332 k-points): 9.0 min on 16 vCPUs (Intel Xeon)."]}}